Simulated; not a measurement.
{"formula": "PtGa8O8", "space_group": "Fm-3m", "property": "relaxed structure and formation energy", "method": {"name": "r²SCAN", "program": "dft", "known_error": "On oxides and halides in our tests, it missed measured formation enthalpies by 0.07 eV per atom and volumes by 1% on average. Its competing phases and elements may have used any of our builds. Put on one zero, their energies agreed within 0.13 meV per atom in nine of ten, but about one magnetic run in fifty ended in another state."}, "notes": ["A learned potential took the relaxation's first steps, and DFT finished it. No distortion of lower symmetry was looked for, except any that an order of spins or orbitals brings, so the crystal may be unstable against one.", "The values with spin–orbit coupling rest on a further run, with no atom moved. All the others leave it out.", "The hull is built from a list of measured and predicted phases of these elements, in the same method. Most of those were relaxed by a learned potential and then loosely by DFT, which in a few left the potential's cell as it was.", "In our tests the cohesive energies of 22 transition metals missed by 0.4 eV per atom on average, and a compound carries its elements' errors in proportion.", "A label such as Ga1 counts that element's sites, in the structure's order.", "The formation energy is relative to fcc Pt, α-Ga and O₂ molecules.", "Our list of phases has no other structure of this formula, so none was compared.", "In our tests on compounds of Rh, Ir, Pd, Pt or Au with oxygen or a halogen, the gap in r²SCAN was typically 30 to 50% narrower than HSE06's, which may itself be too wide.", "With spin–orbit coupling a gap in r²SCAN is usually too narrow, so it needn't be nearer the real one than the gap without."], "values": {"formation_energy_eV_per_atom": -1.754, "energy_above_hull_meV_per_atom": 1, "cohesive_energy_eV_per_atom": 4.76, "band_gap_eV": 2.21, "gap_is_direct": true, "least_direct_gap_eV": 2.21, "density_g_per_cm3": 7.03, "volume_Å3_per_atom": 12.23, "magnetic_order": "none", "formation_energy_with_spin_orbit_eV_per_atom": -1.753, "band_gap_with_spin_orbit_eV": 2.08, "least_direct_gap_with_spin_orbit_eV": 2.08, "dimensions_of_bonding": 3, "is_polar": false, "nearest_neighbours_Å": {"Ga–O": 1.86, "Pt–Ga": 2.42}, "neighbours": {"Pt": "6 Ga at 2.42 Å [octahedron]", "Ga1": "4 O at 1.86 Å [GaO₄ tetrahedron]", "Ga2": "4 O at 2.07 Å and 1 Pt at 2.42 Å [GaO₄, all to one side, with angles of 76 and 122°]", "O": "4 Ga (1 at 1.86 and 3 at 2.07 Å)"}, "shortest_distances_of_other_pairs_Å": {"Ga–Ga": 3.23}, "lowest_mixture_of_other_formulas": [{"formula": "Ga2O3", "space_group": "C2/m", "share_of_atoms": 0.588, "formation_energy_eV_per_atom": -2.087, "structure_is_from": "the Materials Project"}, {"formula": "GaO", "space_group": "Pbca", "share_of_atoms": 0.235, "formation_energy_eV_per_atom": -1.769, "structure_is_from": "our own calculations"}, {"formula": "PtGa2", "space_group": "Fm-3m", "share_of_atoms": 0.176, "formation_energy_eV_per_atom": -0.63, "structure_is_from": "the Materials Project"}], "energy_above_that_mixture_meV_per_atom": 1}, "structure": {"cell": {"a": 9.405}, "sites": [["Pt", "4a", 0, 0, 0], ["Ga", "8c", 0.25, 0.25, 0.25], ["Ga", "24e", 0.2573, 0, 0], ["O", "32f", 0.364, 0.364, 0.364]], "relaxed_in": "r²SCAN", "before_relaxation": {"source": "a guess, made by putting other elements into another crystal's structure, and relaxing or resizing it with learned potentials", "space_group": "Fm-3m", "cell": {"a": 9.421}, "sites": [["Pt", "4a", 0, 0, 0], ["Ga", "8c", 0.25, 0.25, 0.25], ["Ga", "24e", 0.2587, 0, 0], ["O", "32f", 0.364, 0.364, 0.364]]}}, "notes_on_the_results": {"notes": ["Through its 4 O, Ga1 shares corners with 12 Ga (Ga–O–Ga 116°). Through its 4 O, Ga2 shares edges with 4 Ga, and corners with 4 Ga (Ga–O–Ga 116°). That count leaves out Pt.", "The relaxed crystal is itself among the listed phases, one built by analogy with a form of PtIn₆Ga₂O₈.", "No moments survive from a start with parallel spins.", "The band gap is direct, at Γ."]}, "run_times": {"relaxation_and_ground_state": ["The learned potential PET-MAD, first guess at the structure, which DFT may not use (17 atoms): 11 s on 4 vCPUs (AMD EPYC).", "r²SCAN single point, 3 runs (17 atoms): from 8 s (3×3×3 k-mesh) to 13 s (6×6×6 k-mesh) on 4 vCPUs (AMD EPYC), summing to 30 s.", "r²SCAN relaxation (17 atoms, 4×4×4 k-mesh, 6 steps): 16 s on 4 vCPUs (AMD EPYC).", "r²SCAN single point with band energies, 2 runs (17 atoms, 4×4×4 k-mesh): 7 s (bands at 2 k-points) and 14 s (bands at 32 k-points) on 4 vCPUs (AMD EPYC).", "r²SCAN+SOC single point with band energies (17 atoms, 3×3×3 k-mesh, bands at 5 k-points): 16 s on 4 vCPUs (AMD EPYC).", "r²SCAN+SOC single point with band energies (17 atoms, 3×3×3 k-mesh, with a search for the band edges over many further k-points): 7 s on 16 vCPUs (AMD EPYC).", "Together these used 8.1 vCPU-minutes."]}}